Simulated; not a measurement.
{"formula": "AmOBr", "space_group": "P4/nmm", "property": "Bader charges", "method": {"name": "r²SCAN, with Bader's analysis of the density", "program": "our DFT code", "known_error": "In our tests on over 100 crystals, our DFT code's and VASP's mean charges of an element differed by 0.01 e in the median, and by about 0.3 e at most, in perchlorates, where our DFT code's match a calculation with all the electrons."}, "notes": ["A Bader charge is not an oxidation state: in a salt it's usually smaller, and in an alloy it also counts how the atoms share the space.", "Our own script averages the atoms' charges, and gives any maximum of the density on a bond between two like atoms of a non-metal or metalloid to those atoms.", "Electrons between the atoms, as in an electride, count as an atom's unless the density has a maximum there.", "The values leave out spin–orbit coupling.", "The remaining notes are on the crystal's structure and ground state.", "Nearly all the compounds of Am from which the hull is built are copies of like elements' compounds, so a missing competing phase is likelier than usual.", "A partly filled 5f shell has several states in r²SCAN, and a calculation can end in one that is up to 0.1 eV per atom above the lowest, with another gap and another ranking of the magnetic orders. In our tests against measurement, r²SCAN bound trivalent americium too weakly, by about 0.8 eV for each Am atom, and tetravalent by 0.4. So it can make americium divalent where it really isn't.", "The ground state's moments on americium are the spins alone, without the orbital moments that spin–orbit coupling brings. In trivalent americium, the usual kind, the orbital moment cancels the spin, so americium may really have no moment.", "r²SCAN can give a metal moments that are too large, or that the real one lacks, and can choose the wrong order."], "caution": "The crystal's structure or ground state is in some doubt; see the notes after the results.", "structure": {"origin_choice": 2, "cell": {"a": 3.937, "c": 8.488}, "sites": [["Am", "2c", 0.25, 0.25, 0.1445], ["O", "2a", 0.75, 0.25, 0], ["Br", "2c", 0.25, 0.25, 0.6651]], "relaxed_in": "r²SCAN", "starting_structure": "a measured one from the Crystallography Open Database"}, "values": {"mean_charges_e": {"Am": 2.02, "O": -1.29, "Br": -0.73}, "mean_basin_volumes_Å3": {"Am": 19.0, "O": 11.8, "Br": 34.9}}, "ground_state": {"method": "r²SCAN", "program": "our DFT code", "energy_above_hull_meV_per_atom": 0, "magnetic_order": "ferromagnetic", "kind_of_order_is_decided_in_this_method": false}, "notes_on_the_results": {"notes": ["The remaining notes are on the crystal's structure and ground state.", "Its volume ends 9% larger and its cell's c ends 11% longer than in the measured structure from which it began, which is beyond the usual error.", "The magnetic order is undecided, since the lowest states are too close to rank with confidence.", "r²SCAN puts the filled 5f levels of americium too high and the empty ones too low, which can close a gap, and then makes its magnetic order unreliable. Such salts are usually insulators, so the real crystal may well have a gap.", "Spin–orbit coupling takes the ground state's density of states at the Fermi level from 0.31 to 1.14 per eV per atom. So large a change may come from a sharp peak, and is then unreliable."]}, "run_times": {"this_property": ["Our DFT code, r²SCAN single point with Bader charges (6 atoms, 648 k-points, spin-polarised): 60 s on 4 vCPUs (AMD EPYC)."]}}